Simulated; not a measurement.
{"formula": "TiTaAu4", "space_group": "P4/mmm", "property": "relaxed structure and formation energy", "method": {"name": "r²SCAN", "program": "our DFT code", "known_error": "On alloys and other crystals with few anions or none in our tests, it missed measured formation enthalpies by 0.05 eV per atom and volumes by 1.5% on average. Its competing phases and elements may have used any of our builds. Put on one zero, their energies agreed within 0.13 meV per atom in nine of ten, but about one magnetic run in fifty ended in another state."}, "notes": ["A learned potential took the relaxation's first steps, and DFT finished it. No distortion of lower symmetry was looked for, except any that an order of spins or orbitals brings, so the crystal may be unstable against one.", "The values with spin–orbit coupling rest on a further run, with no atom moved and the spins started along c. All the others leave it out. In our tests on six compounds, our DFT code and VASP differed by 0.01 eV per atom on average in the coupling's effect on the formation energy.", "The hull is built from a list of measured and predicted phases of these elements, in the same method. Most of those were relaxed by a learned potential and then loosely by DFT, which in a few left the potential's cell as it was.", "In our tests the cohesive energies of 22 transition metals missed by 0.4 eV per atom on average, and a compound carries its elements' errors in proportion.", "The states at the Fermi level are averaged over about 0.1 eV.", "A label such as Au1 counts that element's sites, in the structure's order.", "The formation energy is relative to ω-Ti (lower in r²SCAN than its usual form), bcc Ta and fcc Au.", "Our list of phases has no other structure of this formula, so none was compared.", "r²SCAN can give a metal moments that are too large, or that the real one lacks, and can choose the wrong order."], "caution": "Some of these results are doubtful; see the notes after them.", "structure": {"cell": {"a": 2.964, "c": 11.8}, "sites": [["Ti", "1a", 0, 0, 0], ["Ta", "1d", 0.5, 0.5, 0.5], ["Au", "2g", 0, 0, 0.3361], ["Au", "2h", 0.5, 0.5, 0.1567]], "relaxed_in": "r²SCAN", "before_relaxation": {"source": "a calculated one from the Alexandria database", "space_group": "P4/mmm", "cell": {"a": 3.018, "c": 11.667}, "sites": [["Ti", "1a", 0, 0, 0], ["Ta", "1d", 0.5, 0.5, 0.5], ["Au", "2g", 0, 0, 0.336], ["Au", "2h", 0.5, 0.5, 0.1555]]}}, "values": {"formation_energy_eV_per_atom": -0.23, "energy_above_hull_meV_per_atom": 69, "cohesive_energy_eV_per_atom": 4.62, "band_gap_eV": 0.0, "states_at_fermi_level_per_eV_per_atom": 0.62, "unenhanced_sommerfeld_coefficient_mJ_per_K2_per_mol_of_atoms": 1.46, "density_g_per_cm3": 16.28, "volume_Å3_per_atom": 17.28, "magnetic_order": "ferromagnetic", "kind_of_order_is_decided_in_this_method": false, "net_moment_μB_per_formula_unit": 1.06, "formation_energy_with_spin_orbit_eV_per_atom": -0.254, "band_gap_with_spin_orbit_eV": 0.0, "states_at_fermi_level_with_spin_orbit_per_eV_per_atom": 0.6, "dimensions_of_bonding": 3, "is_polar": false, "nearest_neighbours_Å": {"Ti–Au": 2.8, "Ta–Au": 2.85}, "neighbours": {"Ti": "8 Au at 2.80 Å and 4 Ti at 2.96 Å [cuboctahedron]", "Ta": "8 Au at 2.85 Å and 4 Ta at 2.96 Å [cuboctahedron]", "Au1": "4 Ta at 2.85 Å and 8 Au (4 at 2.96 and 4 at 2.98 Å) [cuboctahedron]", "Au2": "4 Ti at 2.80 Å and 8 Au (4 at 2.96 and 4 at 2.98 Å) [cuboctahedron]"}, "lowest_mixture_of_other_formulas": [{"formula": "TiAu4", "space_group": "I4/m", "share_of_atoms": 0.556, "formation_energy_eV_per_atom": -0.305, "structure_is_from": "the Materials Project"}, {"formula": "Ta3Au2", "space_group": "I4/mmm", "share_of_atoms": 0.278, "formation_energy_eV_per_atom": -0.172, "structure_is_by_analogy": true}, {"formula": "TiAu2", "space_group": "Cmcm", "share_of_atoms": 0.167, "formation_energy_eV_per_atom": -0.489, "structure_is_from": "our own calculations"}], "energy_above_that_mixture_meV_per_atom": 69}, "notes_on_the_results": {"notes": ["The magnetic order is undecided, since the lowest states are too close to rank with confidence."]}, "run_times": {"relaxation_and_ground_state": ["The learned potential PET-MAD, first guess at the structure, which DFT may not use (6 atoms): 12 s on 4 vCPUs (AMD EPYC).", "Our DFT code, r²SCAN single point, 9 runs: from 9 s (6 atoms, 98 k-points, spin-polarised) to 33 s (12 atoms, 256 k-points, spin-polarised, light settings) on 4 vCPUs, summing to 3.0 min.", "Our DFT code, r²SCAN single point, 6 runs (spin-polarised): from 16 s (12 atoms, 576 k-points) to 44 s (24 atoms, 288 k-points) on 16 vCPUs, summing to 2.9 min.", "Our DFT code, r²SCAN relaxation, 6 runs (spin-polarised): from 11 s (6 atoms, 507 k-points, 5 steps) to 1.9 min (24 atoms, 126 k-points, 5 steps) on 16 vCPUs, summing to 4.7 min.", "Our DFT code, r²SCAN single point with band energies (6 atoms, 1,152 k-points, bands at 207 k-points, spin-polarised): 9 s on 16 vCPUs (AMD EPYC).", "Our DFT code, r²SCAN single point with density of states (6 atoms, 200 k-points, 1,600-point k-mesh for the density of states, spin-polarised): 32 s on 4 vCPUs (Intel Xeon).", "Our DFT code, r²SCAN+SOC single point with density of states (6 atoms, 200 k-points, 1,600-point k-mesh for the density of states): 17 s on 16 vCPUs (AMD EPYC).", "Together these used 2.4 vCPU-hours."]}}